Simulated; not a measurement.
{"formula": "BiCuMo2O8", "space_group": "P1", "property": "Seebeck coefficient against doping and temperature", "of": {"carriers": "holes"}, "method": {"name": "Boltzmann equation at a constant relaxation time, on HSE06's bands with spin–orbit coupling, as our own script fitted them to its levels and r²SCAN's", "program": "The DFT code and BoltzTraP2 26.3.1", "known_error": "In our tests on 16 doped crystals with gaps under 1 eV in r²SCAN, it missed 66 measured coefficients by 20 μV/K in the median, and nine in ten by under 70."}, "notes": ["BoltzTraP2 interpolated the bands from 448 k-points that symmetry leaves distinct, and misses further points near the edges by about 1 meV.", "Each mass is that of one parabolic band with as many holes and the same conductivity or Seebeck coefficient.", "The values without an axis are for grains of all orientations side by side. In so low a symmetry the axes are the conductivity's principal ones, which are found anew at each doping and temperature.", "While one sign of carrier conducts, the coefficient depends on how the relaxation time changes with energy, and not on its length. The second set of values has scattering in proportion to the density of states, which in doped crystals missed measurements by more, nearly always falling short, and sometimes had the wrong sign.", "The highest power factor is sought among the dopings of 10¹⁷ to 10²¹ per cm³ that give the coefficient the carriers' own sign, and leave the Fermi level within 0.5 eV of the gap.", "Doping only moves the Fermi level in the static crystal's bands, which is crude at 10²¹ per cm³. Phonon drag and polarons are left out, and whether the crystal can be so doped or so heated isn't calculated.", "The remaining notes are on the crystal's structure and ground state.", "r²SCAN binds monovalent Cu in oxides too weakly against divalent Cu and the metal, by about 0.1 eV for each Cu atom in our test against measurement. So it makes Cu₂O unstable against CuO and Cu, though the real one is stable.", "r²SCAN puts Cu's and Ag's filled d levels too high, so such a compound's gap is typically 0.8 to 1.5 eV too narrow, and can close."], "caution": "Some of these results are doubtful; see the notes after them.", "values": {"net_doping_per_cm3": [1e+18, 1e+19, 1e+20, 1e+21], "seebeck_coefficient_microvolt_per_K": {"300 K": [707, 509, 311, 116], "600 K": [759, 560, 362, 162], "900 K": [773, 582, 384, 182]}, "seebeck_coefficient_with_scattering_by_density_of_states_microvolt_per_K": {"300 K": [682, 484, 287, 95], "600 K": [734, 536, 337, 136], "900 K": [751, 561, 363, 161]}, "seebeck_coefficient_by_axis_microvolt_per_K": {"best conducting": {"300 K": [703, 504, 306, 113], "600 K": [754, 555, 357, 157], "900 K": [771, 578, 379, 177]}, "second": {"300 K": [714, 516, 317, 118], "600 K": [762, 564, 365, 164], "900 K": [779, 585, 386, 184]}, "third": {"300 K": [713, 515, 318, 132], "600 K": [781, 583, 385, 187], "900 K": [769, 603, 404, 202]}}, "conductivity_over_relaxation_time_1e18_per_ohm_m_s": {"300 K": [0.0068, 0.068, 0.67, 6.3], "600 K": [0.0054, 0.054, 0.53, 4.8], "900 K": [0.0041, 0.041, 0.41, 3.7]}, "conductivity_over_relaxation_time_by_axis_1e18_per_ohm_m_s": {"best conducting": {"300 K": [0.012, 0.12, 1.2, 11], "600 K": [0.0093, 0.093, 0.92, 8.2], "900 K": [0.0069, 0.069, 0.68, 6.2]}, "second": {"300 K": [0.0068, 0.068, 0.68, 6.6], "600 K": [0.0056, 0.056, 0.56, 5.1], "900 K": [0.0044, 0.043, 0.43, 3.9]}, "third": {"300 K": [0.0013, 0.013, 0.13, 1.3], "600 K": [0.0012, 0.012, 0.12, 1.1], "900 K": [0.001, 0.01, 0.1, 0.96]}}, "undoped_seebeck_coefficient_microvolt_per_K": {"900 K": -514}, "undoped_seebeck_coefficient_with_scattering_by_density_of_states_microvolt_per_K": {"900 K": -581}, "undoped_seebeck_coefficient_by_axis_microvolt_per_K": {"best conducting": {"900 K": -476}, "second": {"900 K": -823}, "third": {"900 K": -87}}, "undoped_conductivity_over_relaxation_time_1e18_per_ohm_m_s": {"900 K": 0.00054}, "undoped_conductivity_over_relaxation_time_by_axis_1e18_per_ohm_m_s": {"best conducting": {"900 K": 0.0008}, "second": {"900 K": 0.00052}, "third": {"900 K": 0.00031}}, "undoped_carriers_of_each_sign_per_cm3": {"900 K": 3.5e+16}, "fermi_level_below_the_valence_band_top_eV": {"300 K": [-0.16, -0.1, -0.03, 0.05], "600 K": [-0.36, -0.24, -0.12, 0.02], "900 K": [-0.58, -0.4, -0.22, -0.03]}, "conductivity_mass_in_electron_masses": {"300 K": [4.2, 4.2, 4.2, 4.5], "600 K": [5.2, 5.3, 5.3, 5.8], "900 K": [6.9, 6.9, 7.0, 7.7]}, "seebeck_mass_in_electron_masses": {"300 K": [5.2, 5.2, 5.1, 4.3], "600 K": [3.9, 3.9, 3.9, 3.4], "900 K": [3.1, 3.1, 3.0, 2.7]}, "highest_power_factor_over_relaxation_time_1e10_W_per_m_K2_s": {"300 K": 9.8, "600 K": 13, "900 K": 12}, "doping_at_that_power_factor_per_cm3": {"300 K": 5e+20, "600 K": 7e+20, "900 K": 8e+20}, "seebeck_coefficient_at_that_power_factor_microvolt_per_K": {"300 K": 176, "600 K": 189, "900 K": 199}, "gap_of_these_bands_eV": 1.65}, "structure": {"cell": {"a": 4.985, "b": 6.056, "c": 6.143, "alpha": 110.06, "beta": 92.56, "gamma": 112.6}, "sites": [["Bi", "1a", 0, 0, 0], ["Cu", "1a", 0.4731, 0.9831, 0.4766], ["Mo", "1a", 0.2372, 0.4673, 0.6696], ["Mo", "1a", 0.7626, 0.5329, 0.3332], ["O", "1a", -0.0066, 0.2525, 0.7798], ["O", "1a", 0.0201, 0.753, 0.2311], ["O", "1a", 0.0374, 0.6939, 0.6668], ["O", "1a", 0.4496, 0.2918, 0.5222], ["O", "1a", 0.4982, 0.7246, 0.9261], ["O", "1a", 0.5091, 0.2792, 0.0737], ["O", "1a", 0.5495, 0.7091, 0.4764], ["O", "1a", 0.961, 0.3069, 0.3402]], "relaxed_in": "r²SCAN", "starting_structure": "a calculated one from the Alexandria database"}, "ground_state": {"method": "r²SCAN", "program": "dft", "energy_above_hull_meV_per_atom": 14, "magnetic_order": "none"}, "notes_on_the_results": {"notes": ["The bands are r²SCAN's, corrected by a fit to HSE06's own levels at 49 k-points. Near the edges the fit misses a point that is left out of it by about 3 meV, on average.", "The bands have a gap of 1.65 eV, against a gap of 0.88 eV in r²SCAN with spin–orbit coupling.", "Within 0.3 eV of their top, the valence bands have maxima at the zone-boundary point k = (0.5, −0.5, 0) (one valley). Here k is in the reciprocal axes of the conventional cell. Valleys with a barrier of under 15 meV between them count as one.", "The undoped values hang on the gap, and the coefficient above all on the assumption that electrons and holes have the same relaxation time. At 900 K they hold only for a perfect crystal, since a real one's defects can outnumber so few carriers. At 900 K the coefficient can be tens of μV/K off, since the sums count no state over 18 kT from the Fermi level. At 300 and 600 K the gap is too wide for the sums to give them."]}, "run_times": {"this_property": ["r²SCAN+SOC single point with band energies, 8 runs (12 atoms, 120 k-points): from 17 s (bands at 14 k-points) to 80 s (bands at 99 k-points) on 16 vCPUs, summing to 6.0 min.", "Gaussian-process model of a hybrid's correction to the bands, 3 runs: 3 to 4 s each on 4 vCPUs (AMD EPYC), summing to 11 s.", "HSE06+SOC single point with band energies, 2 runs (12 atoms, 36 k-points, light settings): 1.8 min (bands at 12 k-points) and 3.4 min (bands at 18 k-points) on 16 vCPUs (Intel Xeon).", "BoltzTraP2, band interpolation and Boltzmann transport (12 atoms, 18 bands, 448 irreducible k-points): 13 s on 4 vCPUs (AMD EPYC).", "BoltzTraP2, band interpolation and search for valleys (12 atoms, 18 bands, 448 irreducible k-points): 6 s on 4 vCPUs (AMD EPYC).", "Together these used 3.0 vCPU-hours."]}}